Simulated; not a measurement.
{"material": "amorphous Nb₀.₈Si₀.₂O₂.₄ on 4H-SiC", "family": "amorphous insulators on GaN and silicon carbide", "design": {"channel": "4H-SiC", "host": "Nb", "guest": "Si", "share": 0.2, "nitrogen": 0}, "what": "one periodic stack of amorphous Nb₀.₈Si₀.₂O₂.₄ and 4H-SiC(0001), with two interfaces", "formula": "Nb24C120H24O84Si126", "method": "Quenched from the melt with the learned potential PET-MAD, and partly relaxed in r²SCAN with the channel's inner planes held. The barriers use this stack's line-up, HSE06 edges for the channel, and dielectric-dependent PBE0 edges for the vibrating glass. The channel is two mirrored halves, whose backs are capped with hydrogen and face each other across a gap.", "check_against_measurements": {"summary": "Barriers for holes were compared with 18 photoemission values from three groups, mostly of simple oxides on GaN. A change of insulator within one group's values was 0.63 eV off, against 1.03 eV for predicting no change, but among the metal oxides alone it was hardly better than predicting no change. Barriers for electrons failed the same check (1.6 eV off, no better than no change), and oxynitrides, the interface's own dipole and the other properties are unchecked.", "properties": {"barrier for holes": {"bar": "missed, with an error in a change of 0.63 eV, where 0.5 was allowed and predicting no change gives 1.03", "least_change_taken_as_resolved": "0.65 eV"}}, "failed": {"barrier for electrons": "an error in a change of 1.63 eV, against a bar of 0.50 and 1.60 for predicting no change"}}, "known_limit": "Against 12 measured cases on GaN and SiC, ten of this method's conduction edges were within about 0.8 eV, as often high as low. MgO's was about 3 eV too low, and that of an oxide of Al and Ti 1.5 eV too high. So a change in the barrier for electrons between insulators was no better than predicting none.", "caveats": ["By our own rule, a cell is partly crystallised if its cations' strongest Bragg peak is over half a perfect crystal's. Glassy ones have 0.15 to 0.4 of it, and some lie between.", "The hybrid's gaps of these glasses can miss those of real films by about 2 eV either way. Silica's is 9.9 eV against a measured 8.9 (Afanas'ev and Stesmans, 2000), and MgO's barriers on GaN are 2.3 eV for holes and 0.1 for electrons, against a measured 1.2 and 2.8 (Supardan and colleagues, 2019)."], "quench_ps": 13.8, "partly_crystallised": false, "strongest_bragg_peak_of_the_cations": 0.304, "barriers_ev": {"electrons": -0.191, "holes": 2.749}, "r2scan_gap_at_one_k_point_ev": 1.502, "largest_force_left_ev_angstrom": 0.043, "structure_from_learned_potential": {"lattice_angstrom": [[9.228, 5.328, 0.0], [-9.228, 5.328, 0.0], [0.0, 0.0, 49.336]], "sites_fractional": [["Si", 0.0037, 0.5047, 0.5571], ["Si", 0.1629, 0.8303, 0.5534], ["Si", 0.9974, 0.0003, 0.5545], ["Si", 0.1648, 0.336, 0.5559], ["Si", 0.3364, 0.6679, 0.5551], ["Si", 0.3359, 0.1626, 0.5574], ["Si", 0.5032, 0.5014, 0.5558], ["Si", 0.6665, 0.8335, 0.5548], ["Si", 0.495, 0.9976, 0.5545], ["Si", 0.6673, 0.3381, 0.5559], ["Si", 0.8332, 0.6713, 0.5546], ["Si", 0.8264, 0.1645, 0.5558], ["C", 0.1685, 0.6657, 0.5423], ["C", 0.3299, 0.9982, 0.5421], ["C", 0.1688, 0.1684, 0.5447], ["C", 0.3341, 0.4994, 0.5431], ["C", 0.5011, 0.8344, 0.5423], ["C", 0.4985, 0.3323, 0.5434], ["C", 0.6661, 0.6676, 0.5418], ["C", 0.8316, 0.0014, 0.5423], ["C", 0.6629, 0.1683, 0.5431], ["C", 0.8362, 0.5035, 0.5435], ["C", 0.9988, 0.8352, 0.5416], ["C", 0.9965, 0.3336, 0.5438], ["Si", 0.1669, 0.666, 0.5043], ["Si", 0.3328, 0.0001, 0.5042], ["Si", 0.1677, 0.1673, 0.5052], ["Si", 0.3335, 0.4997, 0.5047], ["Si", 0.5001, 0.8334, 0.5043], ["Si", 0.4995, 0.3329, 0.5049], ["Si", 0.6664, 0.6667, 0.5041], ["Si", 0.8328, 0.0002, 0.5043], ["Si", 0.6661, 0.1673, 0.5047], ["Si", 0.834, 0.5005, 0.5048], ["Si", 0.9994, 0.8335, 0.5039], ["Si", 0.9991, 0.3335, 0.505], ["C", 0.1667, 0.5, 0.4918], ["C", 0.3333, 0.8333, 0.4918], ["C", 0.1667, 1.0, 0.4918], ["C", 0.3333, 0.3333, 0.4918], ["C", 0.5, 0.6667, 0.4918], ["C", 0.5, 0.1667, 0.4918], ["C", 0.6667, 0.5, 0.4918], ["C", 0.8333, 0.8333, 0.4918], ["C", 0.6667, 1.0, 0.4918], ["C", 0.8333, 0.3333, 0.4918], ["C", 0.0, 0.6667, 0.4918], ["C", 0.0, 0.1667, 0.4918], ["Si", 0.1667, 0.5, 0.4534], ["Si", 0.3333, 0.8333, 0.4534], ["Si", 0.1667, 1.0, 0.4534], ["Si", 0.3333, 0.3333, 0.4534], ["Si", 0.5, 0.6667, 0.4534], ["Si", 0.5, 0.1667, 0.4534], ["Si", 0.6667, 0.5, 0.4534], ["Si", 0.8333, 0.8333, 0.4534], ["Si", 0.6667, 1.0, 0.4534], ["Si", 0.8333, 0.3333, 0.4534], ["Si", 0.0, 0.6667, 0.4534], ["Si", 0.0, 0.1667, 0.4534], ["C", 0.1667, 0.6667, 0.4406], ["C", 0.3333, 0.0, 0.4406], ["C", 0.1667, 0.1667, 0.4406], ["C", 0.3333, 0.5, 0.4406], ["C", 0.5, 0.8333, 0.4406], ["C", 0.5, 0.3333, 0.4406], ["C", 0.6667, 0.6667, 0.4406], ["C", 0.8333, 0.0, 0.4406], ["C", 0.6667, 0.1667, 0.4406], ["C", 0.8333, 0.5, 0.4406], ["C", 0.0, 0.8333, 0.4406], ["C", 0.0, 0.3333, 0.4406], ["Si", 0.1667, 0.6667, 0.4023], ["Si", 0.3333, 0.0, 0.4023], ["Si", 0.1667, 0.1667, 0.4023], ["Si", 0.3333, 0.5, 0.4023], ["Si", 0.5, 0.8333, 0.4023], ["Si", 0.5, 0.3333, 0.4023], ["Si", 0.6667, 0.6667, 0.4023], ["Si", 0.8333, 0.0, 0.4023], ["Si", 0.6667, 0.1667, 0.4023], ["Si", 0.8333, 0.5, 0.4023], ["Si", 0.0, 0.8333, 0.4023], ["Si", 0.0, 0.3333, 0.4023], ["C", 1.0, 0.5, 0.3897], ["C", 0.1667, 0.8333, 0.3897], ["C", 0.0, 0.0, 0.3897], ["C", 0.1667, 0.3333, 0.3897], ["C", 0.3333, 0.6667, 0.3897], ["C", 0.3333, 0.1667, 0.3897], ["C", 0.5, 0.5, 0.3897], ["C", 0.6667, 0.8333, 0.3897], ["C", 0.5, 1.0, 0.3897], ["C", 0.6667, 0.3333, 0.3897], ["C", 0.8333, 0.6667, 0.3897], ["C", 0.8333, 0.1667, 0.3897], ["Si", 1.0, 0.5, 0.3513], ["Si", 0.1667, 0.8333, 0.3513], ["Si", 0.0, 0.0, 0.3513], ["Si", 0.1667, 0.3333, 0.3513], ["Si", 0.3333, 0.6667, 0.3513], ["Si", 0.3333, 0.1667, 0.3513], ["Si", 0.5, 0.5, 0.3513], ["Si", 0.6667, 0.8333, 0.3513], ["Si", 0.5, 1.0, 0.3513], ["Si", 0.6667, 0.3333, 0.3513], ["Si", 0.8333, 0.6667, 0.3513], ["Si", 0.8333, 0.1667, 0.3513], ["C", 0.1667, 0.6667, 0.3385], ["C", 0.3333, 0.0, 0.3385], ["C", 0.1667, 0.1667, 0.3385], ["C", 0.3333, 0.5, 0.3385], ["C", 0.5, 0.8333, 0.3385], ["C", 0.5, 0.3333, 0.3385], ["C", 0.6667, 0.6667, 0.3385], ["C", 0.8333, 0.0, 0.3385], ["C", 0.6667, 0.1667, 0.3385], ["C", 0.8333, 0.5, 0.3385], ["C", 0.0, 0.8333, 0.3385], ["C", 0.0, 0.3333, 0.3385], ["H", 0.1667, 0.6667, 0.3168], ["H", 0.3333, 0.0, 0.3168], ["H", 0.1667, 0.1667, 0.3168], ["H", 0.3333, 0.5, 0.3168], ["H", 0.5, 0.8333, 0.3168], ["H", 0.5, 0.3333, 0.3168], ["H", 0.6667, 0.6667, 0.3168], ["H", 0.8333, 0.0, 0.3168], ["H", 0.6667, 0.1667, 0.3168], ["H", 0.8333, 0.5, 0.3168], ["H", 0.0, 0.8333, 0.3168], ["H", 0.0, 0.3333, 0.3168], ["Si", 0.9984, 0.4992, 0.9995], ["Si", 0.1719, 0.833, 0.0004], ["Si", 0.0037, 0.0014, 0.0002], ["Si", 0.168, 0.3326, 0.0005], ["Si", 0.336, 0.6646, 0.9996], ["Si", 0.3343, 0.1653, 0.0005], ["Si", 0.4993, 0.4999, 0.9993], ["Si", 0.6672, 0.83, 0.0006], ["Si", 0.5066, 0.9979, 0.9989], ["Si", 0.6698, 0.3341, 0.9999], ["Si", 0.835, 0.663, 0.9999], ["Si", 0.8336, 0.1641, 0.9988], ["C", 0.1678, 0.6644, 0.012], ["C", 0.3388, 0.9994, 0.0126], ["C", 0.1683, 0.1672, 0.0134], ["C", 0.3337, 0.4986, 0.0134], ["C", 0.5012, 0.8306, 0.0129], ["C", 0.5018, 0.3336, 0.0119], ["C", 0.6684, 0.6646, 0.0123], ["C", 0.8348, 0.999, 0.0124], ["C", 0.6694, 0.1669, 0.0122], ["C", 0.8346, 0.499, 0.0139], ["C", 0.0021, 0.8323, 0.0123], ["C", 0.9995, 0.3317, 0.0116], ["Si", 0.1668, 0.6662, 0.0507], ["Si", 0.3347, 0.9999, 0.0508], ["Si", 0.167, 0.1669, 0.0512], ["Si", 0.3335, 0.4998, 0.0511], ["Si", 0.4999, 0.8328, 0.0509], ["Si", 0.5003, 0.3336, 0.0506], ["Si", 0.6668, 0.6661, 0.0508], ["Si", 0.8336, 0.0001, 0.0508], ["Si", 0.6672, 0.1668, 0.0506], ["Si", 0.8336, 0.4998, 0.0513], ["Si", 0.0002, 0.833, 0.0508], ["Si", 0.9994, 0.3329, 0.0506], ["C", 0.1667, 0.5, 0.0637], ["C", 0.3333, 0.8333, 0.0637], ["C", 0.1667, 1.0, 0.0637], ["C", 0.3333, 0.3333, 0.0637], ["C", 0.5, 0.6667, 0.0637], ["C", 0.5, 0.1667, 0.0637], ["C", 0.6667, 0.5, 0.0637], ["C", 0.8333, 0.8333, 0.0637], ["C", 0.6667, 1.0, 0.0637], ["C", 0.8333, 0.3333, 0.0637], ["C", 0.0, 0.6667, 0.0637], ["C", 0.0, 0.1667, 0.0637], ["Si", 0.1667, 0.5, 0.1021], ["Si", 0.3333, 0.8333, 0.1021], ["Si", 0.1667, 1.0, 0.1021], ["Si", 0.3333, 0.3333, 0.1021], ["Si", 0.5, 0.6667, 0.1021], ["Si", 0.5, 0.1667, 0.1021], ["Si", 0.6667, 0.5, 0.1021], ["Si", 0.8333, 0.8333, 0.1021], ["Si", 0.6667, 1.0, 0.1021], ["Si", 0.8333, 0.3333, 0.1021], ["Si", 0.0, 0.6667, 0.1021], ["Si", 0.0, 0.1667, 0.1021], ["C", 0.1667, 0.6667, 0.1149], ["C", 0.3333, 0.0, 0.1149], ["C", 0.1667, 0.1667, 0.1149], ["C", 0.3333, 0.5, 0.1149], ["C", 0.5, 0.8333, 0.1149], ["C", 0.5, 0.3333, 0.1149], ["C", 0.6667, 0.6667, 0.1149], ["C", 0.8333, 0.0, 0.1149], ["C", 0.6667, 0.1667, 0.1149], ["C", 0.8333, 0.5, 0.1149], ["C", 0.0, 0.8333, 0.1149], ["C", 0.0, 0.3333, 0.1149], ["Si", 0.1667, 0.6667, 0.1531], ["Si", 0.3333, 0.0, 0.1531], ["Si", 0.1667, 0.1667, 0.1531], ["Si", 0.3333, 0.5, 0.1531], ["Si", 0.5, 0.8333, 0.1531], ["Si", 0.5, 0.3333, 0.1531], ["Si", 0.6667, 0.6667, 0.1531], ["Si", 0.8333, 0.0, 0.1531], ["Si", 0.6667, 0.1667, 0.1531], ["Si", 0.8333, 0.5, 0.1531], ["Si", 0.0, 0.8333, 0.1531], ["Si", 0.0, 0.3333, 0.1531], ["C", 1.0, 0.5, 0.1658], ["C", 0.1667, 0.8333, 0.1658], ["C", 0.0, 0.0, 0.1658], ["C", 0.1667, 0.3333, 0.1658], ["C", 0.3333, 0.6667, 0.1658], ["C", 0.3333, 0.1667, 0.1658], ["C", 0.5, 0.5, 0.1658], ["C", 0.6667, 0.8333, 0.1658], ["C", 0.5, 1.0, 0.1658], ["C", 0.6667, 0.3333, 0.1658], ["C", 0.8333, 0.6667, 0.1658], ["C", 0.8333, 0.1667, 0.1658], ["Si", 1.0, 0.5, 0.2041], ["Si", 0.1667, 0.8333, 0.2041], ["Si", 0.0, 0.0, 0.2041], ["Si", 0.1667, 0.3333, 0.2041], ["Si", 0.3333, 0.6667, 0.2041], ["Si", 0.3333, 0.1667, 0.2041], ["Si", 0.5, 0.5, 0.2041], ["Si", 0.6667, 0.8333, 0.2041], ["Si", 0.5, 1.0, 0.2041], ["Si", 0.6667, 0.3333, 0.2041], ["Si", 0.8333, 0.6667, 0.2041], ["Si", 0.8333, 0.1667, 0.2041], ["C", 0.1667, 0.6667, 0.2169], ["C", 0.3333, 0.0, 0.2169], ["C", 0.1667, 0.1667, 0.2169], ["C", 0.3333, 0.5, 0.2169], ["C", 0.5, 0.8333, 0.2169], ["C", 0.5, 0.3333, 0.2169], ["C", 0.6667, 0.6667, 0.2169], ["C", 0.8333, 0.0, 0.2169], ["C", 0.6667, 0.1667, 0.2169], ["C", 0.8333, 0.5, 0.2169], ["C", 0.0, 0.8333, 0.2169], ["C", 0.0, 0.3333, 0.2169], ["H", 0.1667, 0.6667, 0.2386], ["H", 0.3333, 0.0, 0.2386], ["H", 0.1667, 0.1667, 0.2386], ["H", 0.3333, 0.5, 0.2386], ["H", 0.5, 0.8333, 0.2386], ["H", 0.5, 0.3333, 0.2386], ["H", 0.6667, 0.6667, 0.2386], ["H", 0.8333, 0.0, 0.2386], ["H", 0.6667, 0.1667, 0.2386], ["H", 0.8333, 0.5, 0.2386], ["H", 0.0, 0.8333, 0.2386], ["H", 0.0, 0.3333, 0.2386], ["O", 0.1249, 0.4607, 0.699], ["O", 0.7566, 0.9103, 0.7537], ["Nb", 0.6344, 0.7258, 0.7341], ["O", 0.0474, 0.8592, 0.8098], ["Si", 0.8312, 0.4966, 0.9538], ["O", 0.3477, 0.5023, 0.6329], ["O", 0.8204, 0.9154, 0.8628], ["Nb", 0.8186, 0.0411, 0.7823], ["O", 0.0232, 0.5226, 0.5903], ["O", 0.7463, 0.6672, 0.894], ["O", 0.5606, 0.9575, 0.9149], ["O", 0.9127, 0.2492, 0.7715], ["O", 0.2719, 0.547, 0.8576], ["O", 0.9168, 0.2942, 0.6311], ["Si", 0.8787, 0.7641, 0.8023], ["O", 0.2687, 0.879, 0.63], ["O", 0.1689, 0.742, 0.7222], ["O", 0.6214, 0.1238, 0.63], ["O", 0.1723, 0.3421, 0.9669], ["Nb", 0.4341, 0.5984, 0.8088], ["Nb", 0.2672, 0.435, 0.7168], ["O", 0.2742, 0.0675, 0.9161], ["O", 0.9929, 0.498, 0.8773], ["O", 0.8242, 0.489, 0.9214], ["Nb", 0.3378, 0.3224, 0.6509], ["O", 0.2318, 0.4405, 0.8016], ["Nb", 0.6699, 0.8678, 0.8409], ["O", 0.7932, 0.6188, 0.82], ["O", 0.3296, 0.3541, 0.6886], ["Nb", 0.8539, 0.872, 0.6157], ["O", 0.5728, 0.2009, 0.8153], ["O", 0.2673, 0.9996, 0.8431], ["O", 0.4268, 0.6103, 0.7231], ["O", 0.0822, 0.0084, 0.8797], ["Nb", 0.0671, 0.5596, 0.7266], ["O", 0.9762, 0.4988, 0.9664], ["Nb", 0.6411, 0.4129, 0.819], ["O", 0.5178, 0.6327, 0.7769], ["O", 0.7035, 0.4238, 0.857], ["Si", 0.4718, 0.9465, 0.8878], ["O", 0.5256, 0.5147, 0.5887], ["O", 0.8323, 0.6825, 0.5879], ["O", 0.6678, 0.8328, 0.967], ["Nb", 0.5248, 0.0149, 0.8025], ["O", 0.0827, 0.2712, 0.8882], ["Nb", 0.4932, 0.6878, 0.6155], ["O", 0.6905, 0.3533, 0.9669], ["Si", 0.1959, 0.8753, 0.8206], ["O", 0.554, 0.916, 0.8627], ["O", 0.6986, 0.4292, 0.7806], ["O", 0.6672, 0.8284, 0.5882], ["Nb", 0.1149, 0.4099, 0.6226], ["O", 0.6942, 0.7933, 0.7025], ["O", 0.1396, 0.8091, 0.5859], ["O", 0.1538, 0.3492, 0.589], ["O", 0.2585, 0.5449, 0.9134], ["O", 0.4651, 0.0905, 0.8815], ["O", 0.3586, 0.3812, 0.9187], ["Nb", 0.689, 0.9825, 0.9439], ["O", 0.4854, 0.5064, 0.9665], ["O", 0.338, 0.2861, 0.8673], ["Nb", 0.4148, 0.0514, 0.6186], ["O", 0.8803, 0.5101, 0.7392], ["O", 0.3494, 0.1447, 0.5904], ["O", 0.4818, 0.4294, 0.8156], ["O", 0.6187, 0.0419, 0.7712], ["O", 0.4964, 0.8145, 0.6368], ["Nb", 0.1655, 0.9866, 0.9469], ["Nb", 0.3194, 0.486, 0.9452], ["O", 0.992, 0.836, 0.6311], ["O", 0.978, 0.9887, 0.5873], ["O", 0.0044, 0.8502, 0.9252], ["O", 0.673, 0.5704, 0.7364], ["O", 0.8245, 0.1458, 0.9652], ["O", 0.3201, 0.9283, 0.7969], ["O", 0.3535, 0.6706, 0.588], ["Nb", 0.8327, 0.5511, 0.8842], ["O", 0.1833, 0.8451, 0.967], ["Nb", 0.2855, 0.0982, 0.8767], ["O", 0.1428, 0.2652, 0.642], ["Nb", 0.0658, 0.7009, 0.6182], ["O", 0.1376, 0.5895, 0.6363], ["O", 0.0295, 0.1152, 0.7867], ["Nb", 0.6866, 0.5084, 0.6144], ["O", 0.475, 0.9872, 0.5871], ["O", 0.337, 0.6522, 0.9667], ["O", 0.8025, 0.1508, 0.5884], ["O", 0.6832, 0.6929, 0.6285], ["Nb", 0.1721, 0.6443, 0.8675], ["Nb", 0.1127, 0.3097, 0.7749], ["O", 0.1604, 0.4937, 0.7507], ["O", 0.0211, 0.0104, 0.9673], ["Nb", 0.2603, 0.4007, 0.8864], ["O", 0.8729, 0.7119, 0.7709], ["O", 0.8646, 0.5581, 0.6302], ["O", 0.5453, 0.4181, 0.6406], ["O", 0.8013, 0.8647, 0.8057], ["O", 0.7258, 0.0448, 0.8169], ["O", 0.4757, 0.8009, 0.8117], ["O", 0.815, 0.0134, 0.631], ["O", 0.2135, 0.2904, 0.744], ["O", 0.8117, 0.9516, 0.9189], ["O", 0.1695, 0.7205, 0.833], ["Si", 0.7786, 0.5504, 0.7577], ["Si", 0.7768, 0.1396, 0.6212], ["O", 0.6713, 0.3616, 0.5892], ["O", 0.5701, 0.6667, 0.8399], ["O", 0.8325, 0.64, 0.9668], ["O", 0.3159, 0.1497, 0.9679], ["O", 0.3032, 0.8098, 0.8881], ["Nb", 0.8997, 0.866, 0.8961], ["O", 0.5355, 0.993, 0.9667], ["O", 0.9862, 0.7288, 0.8744], ["O", 0.3454, 0.1555, 0.644]]}, "structure_after_r2scan": {"lattice_angstrom": [[9.228, 5.328, 0.0], [-9.228, 5.328, 0.0], [0.0, 0.0, 49.336]], "sites_fractional": [["Si", 0.0037, 0.5042, 0.5569], ["Si", 0.163, 0.8302, 0.5534], ["Si", 0.9978, 1.0, 0.5545], ["Si", 0.1647, 0.3353, 0.5559], ["Si", 0.3364, 0.6677, 0.5551], ["Si", 0.3361, 0.1624, 0.5573], ["Si", 0.5033, 0.501, 0.5557], ["Si", 0.6669, 0.8334, 0.5548], ["Si", 0.4954, 0.9972, 0.5545], ["Si", 0.6672, 0.3372, 0.5558], ["Si", 0.8334, 0.6711, 0.5545], ["Si", 0.827, 0.1642, 0.5558], ["C", 0.1687, 0.6658, 0.5424], ["C", 0.3301, 0.9978, 0.5421], ["C", 0.1689, 0.1682, 0.5447], ["C", 0.3339, 0.499, 0.5433], ["C", 0.5012, 0.834, 0.5424], ["C", 0.4988, 0.3321, 0.5434], ["C", 0.6663, 0.6674, 0.5419], ["C", 0.832, 0.0014, 0.5424], ["C", 0.6634, 0.1679, 0.5432], ["C", 0.8361, 0.5031, 0.5436], ["C", 0.9991, 0.835, 0.5416], ["C", 0.9965, 0.333, 0.5438], ["Si", 0.167, 0.666, 0.5043], ["Si", 0.3327, 0.9999, 0.5042], ["Si", 0.1677, 0.1672, 0.5051], ["Si", 0.3335, 0.4996, 0.5047], ["Si", 0.5002, 0.8333, 0.5043], ["Si", 0.4994, 0.3328, 0.5049], ["Si", 0.6665, 0.6667, 0.5041], ["Si", 0.8328, 0.0001, 0.5043], ["Si", 0.666, 0.1671, 0.5047], ["Si", 0.8341, 0.5005, 0.5048], ["Si", 0.9994, 0.8335, 0.5039], ["Si", 0.9991, 0.3334, 0.505], ["C", 0.1667, 0.5, 0.4918], ["C", 0.3333, 0.8333, 0.4918], ["C", 0.1667, 1.0, 0.4918], ["C", 0.3333, 0.3333, 0.4918], ["C", 0.5, 0.6667, 0.4918], ["C", 0.5, 0.1667, 0.4918], ["C", 0.6667, 0.5, 0.4918], ["C", 0.8333, 0.8333, 0.4918], ["C", 0.6667, 1.0, 0.4918], ["C", 0.8333, 0.3333, 0.4918], ["C", 0.0, 0.6667, 0.4918], ["C", 0.0, 0.1667, 0.4918], ["Si", 0.1667, 0.5, 0.4534], ["Si", 0.3333, 0.8333, 0.4534], ["Si", 0.1667, 1.0, 0.4534], ["Si", 0.3333, 0.3333, 0.4534], ["Si", 0.5, 0.6667, 0.4534], ["Si", 0.5, 0.1667, 0.4534], ["Si", 0.6667, 0.5, 0.4534], ["Si", 0.8333, 0.8333, 0.4534], ["Si", 0.6667, 1.0, 0.4534], ["Si", 0.8333, 0.3333, 0.4534], ["Si", 0.0, 0.6667, 0.4534], ["Si", 0.0, 0.1667, 0.4534], ["C", 0.1667, 0.6667, 0.4406], ["C", 0.3333, 0.0, 0.4406], ["C", 0.1667, 0.1667, 0.4406], ["C", 0.3333, 0.5, 0.4406], ["C", 0.5, 0.8333, 0.4406], ["C", 0.5, 0.3333, 0.4406], ["C", 0.6667, 0.6667, 0.4406], ["C", 0.8333, 0.0, 0.4406], ["C", 0.6667, 0.1667, 0.4406], ["C", 0.8333, 0.5, 0.4406], ["C", 0.0, 0.8333, 0.4406], ["C", 0.0, 0.3333, 0.4406], ["Si", 0.1667, 0.6667, 0.4023], ["Si", 0.3333, 0.0, 0.4023], ["Si", 0.1667, 0.1667, 0.4023], ["Si", 0.3333, 0.5, 0.4023], ["Si", 0.5, 0.8333, 0.4023], ["Si", 0.5, 0.3333, 0.4023], ["Si", 0.6667, 0.6667, 0.4023], ["Si", 0.8333, 0.0, 0.4023], ["Si", 0.6667, 0.1667, 0.4023], ["Si", 0.8333, 0.5, 0.4023], ["Si", 0.0, 0.8333, 0.4023], ["Si", 0.0, 0.3333, 0.4023], ["C", 1.0, 0.5, 0.3897], ["C", 0.1667, 0.8333, 0.3897], ["C", 0.0, 0.0, 0.3897], ["C", 0.1667, 0.3333, 0.3897], ["C", 0.3333, 0.6667, 0.3897], ["C", 0.3333, 0.1667, 0.3897], ["C", 0.5, 0.5, 0.3897], ["C", 0.6667, 0.8333, 0.3897], ["C", 0.5, 1.0, 0.3897], ["C", 0.6667, 0.3333, 0.3897], ["C", 0.8333, 0.6667, 0.3897], ["C", 0.8333, 0.1667, 0.3897], ["Si", 1.0, 0.5, 0.3513], ["Si", 0.1667, 0.8333, 0.3513], ["Si", 0.0, 0.0, 0.3513], ["Si", 0.1667, 0.3333, 0.3513], ["Si", 0.3333, 0.6667, 0.3513], ["Si", 0.3333, 0.1667, 0.3513], ["Si", 0.5, 0.5, 0.3513], ["Si", 0.6667, 0.8333, 0.3513], ["Si", 0.5, 1.0, 0.3513], ["Si", 0.6667, 0.3333, 0.3513], ["Si", 0.8333, 0.6667, 0.3513], ["Si", 0.8333, 0.1667, 0.3513], ["C", 0.1667, 0.6667, 0.3385], ["C", 0.3333, 0.0, 0.3385], ["C", 0.1667, 0.1667, 0.3385], ["C", 0.3333, 0.5, 0.3385], ["C", 0.5, 0.8333, 0.3385], ["C", 0.5, 0.3333, 0.3385], ["C", 0.6667, 0.6667, 0.3385], ["C", 0.8333, 0.0, 0.3385], ["C", 0.6667, 0.1667, 0.3385], ["C", 0.8333, 0.5, 0.3385], ["C", 0.0, 0.8333, 0.3385], ["C", 0.0, 0.3333, 0.3385], ["H", 0.1667, 0.6667, 0.3168], ["H", 0.3333, 0.0, 0.3168], ["H", 0.1667, 0.1667, 0.3168], ["H", 0.3333, 0.5, 0.3168], ["H", 0.5, 0.8333, 0.3168], ["H", 0.5, 0.3333, 0.3168], ["H", 0.6667, 0.6667, 0.3168], ["H", 0.8333, 0.0, 0.3168], ["H", 0.6667, 0.1667, 0.3168], ["H", 0.8333, 0.5, 0.3168], ["H", 0.0, 0.8333, 0.3168], ["H", 0.0, 0.3333, 0.3168], ["Si", 0.9974, 0.4996, 0.9999], ["Si", 0.1692, 0.8329, 0.0005], ["Si", 0.0032, 0.0018, 0.0001], ["Si", 0.1666, 0.3331, 0.0008], ["Si", 0.3338, 0.6642, 0.9997], ["Si", 0.3329, 0.1658, 0.0005], ["Si", 0.4983, 0.5002, 0.9995], ["Si", 0.665, 0.8318, 0.0004], ["Si", 0.502, 0.9984, 0.0001], ["Si", 0.6685, 0.3346, 0.0002], ["Si", 0.8334, 0.6636, 0.0001], ["Si", 0.8315, 0.1647, 0.9993], ["C", 0.1665, 0.665, 0.012], ["C", 0.3357, 0.9997, 0.0128], ["C", 0.1674, 0.1677, 0.0133], ["C", 0.3329, 0.4988, 0.0135], ["C", 0.4992, 0.8314, 0.013], ["C", 0.5006, 0.3336, 0.0119], ["C", 0.6672, 0.6662, 0.0119], ["C", 0.834, 0.9994, 0.0121], ["C", 0.6671, 0.1671, 0.0124], ["C", 0.8333, 0.4995, 0.014], ["C", 0.0004, 0.8324, 0.0122], ["C", 0.9981, 0.3321, 0.0118], ["Si", 0.1665, 0.6662, 0.0507], ["Si", 0.334, 0.9999, 0.051], ["Si", 0.1669, 0.167, 0.0512], ["Si", 0.3334, 0.4997, 0.0512], ["Si", 0.4995, 0.8327, 0.051], ["Si", 0.5, 0.3335, 0.0506], ["Si", 0.6666, 0.6665, 0.0507], ["Si", 0.8335, 1.0, 0.0507], ["Si", 0.6668, 0.1668, 0.0508], ["Si", 0.8334, 0.4999, 0.0514], ["Si", 0.9998, 0.8329, 0.0508], ["Si", 0.9991, 0.3329, 0.0507], ["C", 0.1667, 0.5, 0.0637], ["C", 0.3333, 0.8333, 0.0637], ["C", 0.1667, 1.0, 0.0637], ["C", 0.3333, 0.3333, 0.0637], ["C", 0.5, 0.6667, 0.0637], ["C", 0.5, 0.1667, 0.0637], ["C", 0.6667, 0.5, 0.0637], ["C", 0.8333, 0.8333, 0.0637], ["C", 0.6667, 1.0, 0.0637], ["C", 0.8333, 0.3333, 0.0637], ["C", 0.0, 0.6667, 0.0637], ["C", 0.0, 0.1667, 0.0637], ["Si", 0.1667, 0.5, 0.1021], ["Si", 0.3333, 0.8333, 0.1021], ["Si", 0.1667, 1.0, 0.1021], ["Si", 0.3333, 0.3333, 0.1021], ["Si", 0.5, 0.6667, 0.1021], ["Si", 0.5, 0.1667, 0.1021], ["Si", 0.6667, 0.5, 0.1021], ["Si", 0.8333, 0.8333, 0.1021], ["Si", 0.6667, 1.0, 0.1021], ["Si", 0.8333, 0.3333, 0.1021], ["Si", 0.0, 0.6667, 0.1021], ["Si", 0.0, 0.1667, 0.1021], ["C", 0.1667, 0.6667, 0.1149], ["C", 0.3333, 0.0, 0.1149], ["C", 0.1667, 0.1667, 0.1149], ["C", 0.3333, 0.5, 0.1149], ["C", 0.5, 0.8333, 0.1149], ["C", 0.5, 0.3333, 0.1149], ["C", 0.6667, 0.6667, 0.1149], ["C", 0.8333, 0.0, 0.1149], ["C", 0.6667, 0.1667, 0.1149], ["C", 0.8333, 0.5, 0.1149], ["C", 0.0, 0.8333, 0.1149], ["C", 0.0, 0.3333, 0.1149], ["Si", 0.1667, 0.6667, 0.1531], ["Si", 0.3333, 0.0, 0.1531], ["Si", 0.1667, 0.1667, 0.1531], ["Si", 0.3333, 0.5, 0.1531], ["Si", 0.5, 0.8333, 0.1531], ["Si", 0.5, 0.3333, 0.1531], ["Si", 0.6667, 0.6667, 0.1531], ["Si", 0.8333, 0.0, 0.1531], ["Si", 0.6667, 0.1667, 0.1531], ["Si", 0.8333, 0.5, 0.1531], ["Si", 0.0, 0.8333, 0.1531], ["Si", 0.0, 0.3333, 0.1531], ["C", 1.0, 0.5, 0.1658], ["C", 0.1667, 0.8333, 0.1658], ["C", 0.0, 0.0, 0.1658], ["C", 0.1667, 0.3333, 0.1658], ["C", 0.3333, 0.6667, 0.1658], ["C", 0.3333, 0.1667, 0.1658], ["C", 0.5, 0.5, 0.1658], ["C", 0.6667, 0.8333, 0.1658], ["C", 0.5, 1.0, 0.1658], ["C", 0.6667, 0.3333, 0.1658], ["C", 0.8333, 0.6667, 0.1658], ["C", 0.8333, 0.1667, 0.1658], ["Si", 1.0, 0.5, 0.2041], ["Si", 0.1667, 0.8333, 0.2041], ["Si", 0.0, 0.0, 0.2041], ["Si", 0.1667, 0.3333, 0.2041], ["Si", 0.3333, 0.6667, 0.2041], ["Si", 0.3333, 0.1667, 0.2041], ["Si", 0.5, 0.5, 0.2041], ["Si", 0.6667, 0.8333, 0.2041], ["Si", 0.5, 1.0, 0.2041], ["Si", 0.6667, 0.3333, 0.2041], ["Si", 0.8333, 0.6667, 0.2041], ["Si", 0.8333, 0.1667, 0.2041], ["C", 0.1667, 0.6667, 0.2169], ["C", 0.3333, 0.0, 0.2169], ["C", 0.1667, 0.1667, 0.2169], ["C", 0.3333, 0.5, 0.2169], ["C", 0.5, 0.8333, 0.2169], ["C", 0.5, 0.3333, 0.2169], ["C", 0.6667, 0.6667, 0.2169], ["C", 0.8333, 0.0, 0.2169], ["C", 0.6667, 0.1667, 0.2169], ["C", 0.8333, 0.5, 0.2169], ["C", 0.0, 0.8333, 0.2169], ["C", 0.0, 0.3333, 0.2169], ["H", 0.1667, 0.6667, 0.2386], ["H", 0.3333, 0.0, 0.2386], ["H", 0.1667, 0.1667, 0.2386], ["H", 0.3333, 0.5, 0.2386], ["H", 0.5, 0.8333, 0.2386], ["H", 0.5, 0.3333, 0.2386], ["H", 0.6667, 0.6667, 0.2386], ["H", 0.8333, 0.0, 0.2386], ["H", 0.6667, 0.1667, 0.2386], ["H", 0.8333, 0.5, 0.2386], ["H", 0.0, 0.8333, 0.2386], ["H", 0.0, 0.3333, 0.2386], ["O", 0.1495, 0.4831, 0.6996], ["O", 0.7544, 0.9074, 0.7542], ["Nb", 0.6566, 0.7047, 0.7375], ["O", 0.0391, 0.8366, 0.8008], ["Si", 0.8312, 0.4971, 0.9543], ["O", 0.3471, 0.501, 0.6326], ["O", 0.8118, 0.9128, 0.8632], ["Nb", 0.8178, 0.0438, 0.781], ["O", 0.023, 0.5215, 0.5905], ["O", 0.7655, 0.674, 0.8924], ["O", 0.5575, 0.9789, 0.9135], ["O", 0.9202, 0.2486, 0.7682], ["O", 0.2619, 0.5484, 0.8578], ["O", 0.9196, 0.2946, 0.6313], ["Si", 0.865, 0.7563, 0.7992], ["O", 0.2733, 0.8819, 0.6299], ["O", 0.1779, 0.7483, 0.727], ["O", 0.6243, 0.1228, 0.6301], ["O", 0.1691, 0.341, 0.9672], ["Nb", 0.4333, 0.5971, 0.8096], ["Nb", 0.286, 0.4487, 0.7173], ["O", 0.2689, 0.0559, 0.9144], ["O", 0.9931, 0.487, 0.8776], ["O", 0.8275, 0.4912, 0.9217], ["Nb", 0.3372, 0.3214, 0.6511], ["O", 0.2325, 0.4356, 0.8018], ["Nb", 0.6706, 0.8717, 0.8402], ["O", 0.7905, 0.6177, 0.8186], ["O", 0.3381, 0.3637, 0.6888], ["Nb", 0.8544, 0.8705, 0.6153], ["O", 0.5711, 0.1956, 0.8173], ["O", 0.2212, 0.9913, 0.8407], ["O", 0.4519, 0.6195, 0.724], ["O", 0.0655, 0.0139, 0.882], ["Nb", 0.0774, 0.565, 0.7279], ["O", 0.9754, 0.4989, 0.9667], ["Nb", 0.6427, 0.4083, 0.8203], ["O", 0.5211, 0.6248, 0.7783], ["O", 0.7125, 0.428, 0.8574], ["Si", 0.4688, 0.9544, 0.8856], ["O", 0.5255, 0.5135, 0.5887], ["O", 0.8332, 0.6828, 0.588], ["O", 0.6596, 0.8397, 0.9667], ["Nb", 0.5242, 0.0148, 0.8023], ["O", 0.0702, 0.2783, 0.8906], ["Nb", 0.4944, 0.6865, 0.6152], ["O", 0.6898, 0.3537, 0.967], ["Si", 0.1836, 0.8726, 0.8175], ["O", 0.5556, 0.9263, 0.8609], ["O", 0.7088, 0.4134, 0.7827], ["O", 0.6678, 0.8283, 0.5882], ["Nb", 0.1175, 0.4119, 0.6222], ["O", 0.7454, 0.7662, 0.7077], ["O", 0.1393, 0.8093, 0.5861], ["O", 0.1539, 0.3468, 0.5892], ["O", 0.269, 0.5527, 0.9144], ["O", 0.4478, 0.0876, 0.8764], ["O", 0.3399, 0.3666, 0.9192], ["Nb", 0.6717, 0.9902, 0.945], ["O", 0.4863, 0.5045, 0.9664], ["O", 0.3179, 0.2808, 0.8674], ["Nb", 0.4176, 0.0528, 0.6181], ["O", 0.887, 0.5098, 0.7404], ["O", 0.3506, 0.1447, 0.5904], ["O", 0.485, 0.4265, 0.8169], ["O", 0.6216, 0.0502, 0.7711], ["O", 0.4983, 0.8095, 0.6376], ["Nb", 0.1686, 0.9894, 0.9469], ["Nb", 0.3201, 0.4831, 0.9459], ["O", 0.9909, 0.8326, 0.6312], ["O", 0.9799, 0.9881, 0.5874], ["O", 0.9986, 0.8517, 0.9257], ["O", 0.6386, 0.5122, 0.7373], ["O", 0.8155, 0.1472, 0.9654], ["O", 0.3225, 0.9385, 0.7967], ["O", 0.3527, 0.6704, 0.5882], ["Nb", 0.8485, 0.5507, 0.8844], ["O", 0.1795, 0.8452, 0.9669], ["Nb", 0.2656, 0.0928, 0.8751], ["O", 0.1433, 0.2675, 0.6428], ["Nb", 0.063, 0.6977, 0.6177], ["O", 0.139, 0.5915, 0.6363], ["O", 0.0294, 0.1154, 0.787], ["Nb", 0.6847, 0.5061, 0.6139], ["O", 0.4755, 0.9853, 0.5873], ["O", 0.3342, 0.6501, 0.967], ["O", 0.805, 0.1511, 0.5884], ["O", 0.6833, 0.6914, 0.6285], ["Nb", 0.163, 0.6525, 0.8658], ["Nb", 0.1196, 0.3072, 0.7744], ["O", 0.172, 0.5, 0.7515], ["O", 0.0231, 0.0107, 0.9672], ["Nb", 0.2483, 0.4033, 0.8872], ["O", 0.8213, 0.6936, 0.7673], ["O", 0.8634, 0.5556, 0.6299], ["O", 0.5455, 0.4162, 0.6403], ["O", 0.8017, 0.8656, 0.8052], ["O", 0.7294, 0.0474, 0.8157], ["O", 0.4753, 0.8011, 0.8103], ["O", 0.8158, 0.0117, 0.631], ["O", 0.2261, 0.2974, 0.744], ["O", 0.7974, 0.9549, 0.9197], ["O", 0.1679, 0.7224, 0.83], ["Si", 0.7618, 0.5201, 0.7573], ["Si", 0.7797, 0.1397, 0.621], ["O", 0.6705, 0.3588, 0.5892], ["O", 0.5678, 0.6684, 0.84], ["O", 0.831, 0.6398, 0.967], ["O", 0.3173, 0.1492, 0.9677], ["O", 0.306, 0.8099, 0.8864], ["Nb", 0.8887, 0.8754, 0.8994], ["O", 0.5231, 0.9955, 0.9671], ["O", 0.0125, 0.7231, 0.8734], ["O", 0.3444, 0.1561, 0.6445]]}, "definitions": "The barrier for holes is the channel's valence edge less the insulator's, and that for electrons is the insulator's conduction edge less the channel's. By our own rule, the glass's valence edge passes over one filled level for every 20 anions, which in oxides usually puts it 0.2 to 0.7 eV under the highest, and with nitrogen can put it further. Its conduction edge passes over up to as many empty levels that are spread over fewer than ten atoms.", "run_times": ["r²SCAN and HSE06 on the channel's crystal (8 atoms): 8 s on 16 vCPUs (Intel Xeon).", "melt, quench and vibrations of the glass with PET-MAD, 6 runs (102 atoms): 1,927 to 2,257 s each on 4 vCPUs (AMD EPYC).", "r²SCAN relaxation of the glass in the DFT code, 6 runs (102 atoms): 293 to 1,144 s each on 16 vCPUs (AMD EPYC, Intel Xeon).", "levels of the glass in the DFT code, once with HSE06 and twice with dielectric-dependent PBE0, 6 runs (102 atoms): 356 to 1,213 s each on 16 vCPUs (AMD EPYC, Intel Xeon).", "melt and quench of the insulator on the channel with PET-MAD, 10 runs (282 atoms): 1,408 to 6,523 s each on 16 vCPUs (AMD EPYC).", "r²SCAN relaxation of the stack in the DFT code, 10 runs (378 atoms): 264 to 439 s each on 16 vCPUs (AMD EPYC, Intel Xeon)."]}